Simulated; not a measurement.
{"formula": "Mn(C3H6O)2(SCN)2", "space_group": "P-1", "property": "relaxed structure and formation energy", "method": {"name": "r²SCAN+rVV10", "program": "dft", "known_error": "On molecular and organic crystals with hydrogen in our tests, none with a Hubbard U, it put 14 formation energies 0.1 eV per atom below their measured enthalpies, and made volumes 5% too small, on average. Its competing phases and elements may have used one too. Put on one zero, their energies agreed within 0.13 meV per atom in nine of ten, but about one magnetic run in fifty ended in another state."}, "notes": ["The hull is built from a list of measured and predicted phases of these elements, in the same method. Most of those were relaxed by a learned potential and then loosely by DFT, which in a few left the potential's cell as it was.", "In our tests the cohesive energies of 22 transition metals missed by 0.4 eV per atom on average, and a compound carries its elements' errors in proportion.", "The formation energy leaves out zero-point energy, which matters with so much hydrogen.", "An organic compound can lie far above the hull and still keep, since its bonds change only over high barriers.", "A label such as H1 counts that element's sites, in the structure's order.", "Its gap is called direct or indirect in the zone of the magnetic cell, which is twice as large as the crystal's primitive cell and folds its bands.", "Without a U, the gap in r²SCAN+rVV10 of a compound with moments on an open d shell can be several times too narrow.", "r²SCAN+rVV10 can choose the wrong magnetic order, or give one to a crystal that really has none."], "values": {"formation_energy_eV_per_atom": -0.278, "energy_above_hull_meV_per_atom": 195, "cohesive_energy_eV_per_atom": 4.52, "band_gap_eV": 2.43, "gap_is_direct": false, "least_direct_gap_eV": 2.45, "density_g_per_cm3": 1.57, "volume_Å3_per_atom": 11.28, "magnetic_order": "antiferromagnetic", "kind_of_order_is_decided_in_this_method": true, "net_moment_μB_per_formula_unit": 0.0, "dimensions_of_bonding": 1, "is_polar": false, "nearest_neighbours_Å": {"H–C": 1.09, "N–C": 1.17, "C–O": 1.23, "C–S": 1.62, "N–Mn": 2.08}, "neighbours": {"N": "1 C at 1.17 Å and 1 Mn at 2.08 Å (C–N–Mn 165°)", "H1, H2, H3, H4, H5 and H6": "1 C at 1.09 to 1.10 Å", "Mn": "2 N at 2.08 Å, 2 O at 2.21 Å and 2 S at 2.67 Å [MnN₂O₂S₂ octahedron, angles 86 to 94°]", "C1 and C3": "3 H at 1.09 to 1.10 Å and 1 C at 1.49 Å", "C2": "1 O at 1.23 Å and 2 C at 1.49 Å", "C4": "1 N at 1.17 Å and 1 S at 1.62 Å (N–C–S 179°)", "O": "1 C at 1.23 Å and 1 Mn at 2.21 Å (C–O–Mn 138°)", "S": "1 C at 1.62 Å and 1 Mn at 2.67 Å (C–S–Mn 101°)"}, "lowest_mixture_of_other_formulas": [{"formula": "(NH4)2S", "space_group": "Fm-3m", "share_of_atoms": 0.407, "formation_energy_eV_per_atom": -0.377, "structure_is_from": "OQMD"}, {"formula": "C", "share_of_atoms": 0.296}, {"formula": "H2O", "space_group": "R-3", "share_of_atoms": 0.222, "formation_energy_eV_per_atom": -1.067, "structure_is_from": "the Materials Project"}, {"formula": "MnS", "space_group": "F-43m", "share_of_atoms": 0.074, "formation_energy_eV_per_atom": -1.103, "structure_is_from": "the Materials Project"}], "energy_above_that_mixture_meV_per_atom": 195}, "measured": ["Measured at 298 K: a = 5.801 Å, b = 7.874 Å, c = 8.036 Å, α = 110.69°, β = 99.10° and γ = 97.89° (Inorganic Chemistry, 2012; COD 4330311). The relaxed volume is 8.1% smaller. In the measured cell, the relaxed fractional coordinates put the farthest atom 0.50 Å from its measured place. One C atom's nearest O in the measured crystal lies at 1.21 Å, and in the relaxed one those two lie 1.23 Å apart. Either the calculation or the measurement may be at fault, since published coordinates are often much less sure than the cell.", "Measured: volume 12.28 Å³/atom (298 K, diffraction)."], "structure": {"cell": {"a": 5.701, "b": 7.503, "c": 7.723, "alpha": 107.84, "beta": 99.12, "gamma": 97.59}, "sites": [["N", "2i", 0.2403, 0.9005, 0.8344], ["H", "2i", 0.0312, 0.5597, 0.7482], ["H", "2i", 0.1521, 0.6224, 0.4452], ["H", "2i", 0.1506, 0.3553, 0.6426], ["H", "2i", 0.3997, 0.5383, 0.1669], ["H", "2i", 0.4045, 0.7196, 0.0586], ["H", "2i", 0.4777, 0.7798, 0.3048], ["Mn", "1a", 0, 0, 0], ["C", "2i", -0.012, 0.4047, 0.6787], ["C", "2i", 0.1051, 0.6831, 0.1906], ["C", "2i", 0.3616, 0.6794, 0.1754], ["C", "2i", 0.4131, 0.8619, 0.778], ["O", "2i", 0.0291, 0.2474, 0.901], ["S", "2i", 0.3487, 0.1939, 0.3001]], "relaxed_in": "r²SCAN+rVV10", "before_relaxation": {"source": "a measured one from the Crystallography Open Database", "space_group": "P-1", "cell": {"a": 5.801, "b": 7.874, "c": 8.036, "alpha": 110.69, "beta": 99.1, "gamma": 97.89}, "sites": [["N", "2i", 0.244, 0.8758, 0.8465], ["H", "2i", 0.0369, 0.5021, 0.7304], ["H", "2i", 0.1013, 0.6686, 0.446], ["H", "2i", 0.1565, 0.333, 0.6504], ["H", "2i", 0.3699, 0.5886, 0.1755], ["H", "2i", 0.3911, 0.7594, 0.1175], ["H", "2i", 0.4505, 0.7906, 0.3247], ["Mn", "1a", 0, 0, 0], ["C", "2i", 0.0086, 0.3696, 0.6696], ["C", "2i", 0.0954, 0.7206, 0.2148], ["C", "2i", 0.3493, 0.7142, 0.2075], ["C", "2i", 0.411, 0.8328, 0.7949], ["O", "2i", 0.0239, 0.2072, 0.8662], ["S", "2i", 0.3533, 0.2307, 0.2798]]}}, "notes_on_the_results": {"notes": ["DFT reaches this structure both by itself and after a learned potential has taken the relaxation's first steps. No distortion of lower symmetry was looked for, except any that an order of spins or orbitals brings, so the crystal may be unstable against one.", "Its volume ends 8% smaller than in the measured structure from which it began. The calculation leaves out thermal and zero-point expansion.", "The strongest bonds, judged by their lengths, form chains, and the shortest contact between those is N–H at 2.51 Å. Between atoms other than H it is C–C at 3.27 Å.", "The formation energy is relative to N₂ molecules, H₂ molecules, antiferromagnetic δ-Mn (lower in r²SCAN+rVV10 than its usual form), graphite, O₂ molecules and orthorhombic S₈.", "The MnS in the mixture lies 13 meV per atom below its usual form, which is in space group Fm-3m (COD 9008675).", "No other structure of this formula was found to lie lower."]}, "run_times": {"relaxation_and_ground_state": ["The learned potential PET-OMat, first guess at the structure, which DFT may not use (27 atoms): 16 s on 4 vCPUs (AMD EPYC).", "r²SCAN+rVV10 single point, 16 runs (spin-polarised): from 6 s (27 atoms, 48 k-points, light settings) to 13 s (54 atoms, 18 k-points, light settings) on 16 vCPUs (AMD EPYC), summing to 2.9 min.", "r²SCAN+rVV10 relaxation, 7 runs (spin-polarised): from 7 s (27 atoms, 36 k-points, 2 steps) to 35 s (27 atoms, 36 k-points, 15 steps) on 16 vCPUs (AMD EPYC), summing to 3.0 min.", "r²SCAN+rVV10 single point with band energies, 2 runs (54 atoms, 75 k-points, spin-polarised): 46 s (bands at 75 k-points) and 92 s (bands at 89 k-points) on 16 vCPUs (AMD EPYC).", "Together these used 2.2 vCPU-hours."]}}